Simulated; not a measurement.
{"material": "amorphous SiO₂/largely crystalline HfO₂ with an oxide layer of 50% Al and 50% Dy", "family": "dipole layers between amorphous silica and largely crystalline hafnia", "design": {"dopant": "Al", "codopant": "Dy", "share": 50}, "added_cations_1e14_per_cm2": {"Al": 3.63, "Dy": 3.63}, "method": "Learned potentials made this structure. NEP89 quenched the two films, and PET-MAD relaxed them, and then, with every mass set to 25 u, melted the middle of the stack at 5000 K, held it at 3200 K for 4.5 ps, cooled it to 1400 K in 9 ps and then to 100 K, and relaxed it. r²SCAN in our DFT code at 500 eV (PAW, Γ point, dipole correction) then relaxed it for up to 12 steps, towards 0.12 eV/Å. Atoms tagged 0 stayed where the potentials put them, and those tagged 2 moved as one body. The undoped stacks' and crystalline oxides' values were calculated beforehand in our DFT code, with the same PAW files. A threshold shift is the vacuum step of a blank, which is the same stack with a layer of HfO₂, less this stack's. The learned potential is poor for open 4f shells, so it melted Y in place of Dy, and only the DFT relaxation tells the two apart. There Dy is trivalent, with its 4f electrons held in the core, so their levels are left out of the gap.", "check_against_measurements": "This method missed its check: for six elements, differences between mean shifts were 0.32 V off, where 0.25 was allowed and predicting no change gives 0.44. That supports a large change's direction, and not its size. The other quantities are unchecked. Measured with Al alone, in other stacks: +40 mV for each 10¹⁴/cm² (Suarez-Segovia et al., IEEE Electron Device Letters), and +0.12 V for 0.56 nm of its oxide (Zheng et al., IEEE Transactions on Electron Devices, 2022). Measured with Dy alone, in other stacks: about −0.25 V from a 1 nm cap, of which an unknown share reached the interface (Van Elshocht et al., Journal of Vacuum Science and Technology B 27, 209, 2009).", "limits": "There is no silicon channel, gate metal or fixed charge, and the layer was put at the interface by hand. The potentials have no explicit long-range electrostatics. PET-MAD's energies favour large dipoles more than r²SCAN's do, so it probably exaggerates differences between layers. The slab's free faces can set its gap. The melt's height is fixed by an assumed volume for each oxide, which the added thickness mostly repeats.", "note": "This is one small glass. Its step scatters from glass to glass by 0.6 to 1.2 V, depending on the layer, so only the mean of many is a prediction. A state's shares are as our DFT code divides it among the atoms, and another division would give other shares.", "caution": "Some of these results are doubtful; see the notes after them.", "zero_of_the_shifts": "The blank only adds HfO₂ to HfO₂, which should shift nothing, yet its vacuum step lies 0.26 ± 0.05 V from that of the stack with no layer, for an unknown cause. So the zero of these shifts is unsure by about that much, and those from the blank were mostly more negative than the measured ones. This layer's mean shift is negative from the blank and positive from the stack with no layer, so the calculation doesn't show which way it moves a threshold.", "threshold_shift_of_all_cells_V": {"mean": -0.203, "standard_error": 0.077, "cells": 127, "mean_from_the_stack_with_no_layer": 0.067}, "r2SCAN": {"vacuum_step_hafnia_less_silica_eV": -0.231, "slab_gap_eV": 3.679, "highest_filled_state_shares": {"O": 0.95, "Si": 0.0, "Hf": 0.04, "Al": 0.0, "Dy": 0.0}, "lowest_empty_state_shares": {"O": 0.53, "Si": 0.07, "Hf": 0.03, "Al": 0.05, "Dy": 0.33}, "threshold_shift_V": -1.27, "largest_force_left_eV_per_angstrom": 0.097, "dopants": {"Al": {"effective_coordination_number": 3.67, "oxygen_bond_angstrom": 1.758, "share_of_its_oxygens_on_Si": 0.54, "share_of_its_oxygens_on_Hf": 0.31}, "Dy": {"effective_coordination_number": 5.46, "oxygen_bond_angstrom": 2.303, "share_of_its_oxygens_on_Si": 0.52, "share_of_its_oxygens_on_Hf": 0.43}}, "Si_O_Si_bridges": 42, "oxygens_on_one_Si": 13, "O_O_bonds": 0}, "structure_from_the_learned_potentials": {"cell_angstrom": [10.5, 10.5, 29.0], "elements": "O Si O O O O Si O O O Si O O O Si O O Si O Si O Si O O O Si O Si Si O Si Si O O O O Si O O O O O Si O O O O O Si Si Si Si O O O O O O O O Si O O Si Si Si O O Si O Si O O Hf O Hf Hf Hf Hf O Hf O Hf Hf O O Hf O Hf O Hf O Hf O O Hf O O O Hf O Hf O O O O O O O O O O Hf O O O O O O O O O O O Hf Hf Hf O Hf O O Hf O O O O Hf O Hf O Hf O O O O O Al Dy O Dy O O O O Al Al O Dy Dy O O O Al O", "tags": "01010000100110100100010101110100001000111101111011010101101111101001001111221122122112121211222211111221222112212122211112221221111212111222212111111111111111111111", "positions_angstrom": [[2.121, 7.28, 5.317], [6.878, 8.973, 9.879], [10.264, 1.556, 8.052], [9.996, 5.437, 14.174], [2.691, 8.242, 7.806], [8.355, 8.876, 6.872], [4.831, 10.38, 6.201], [0.05, 10.174, 6.091], [8.021, 4.883, 16.141], [6.27, 8.581, 8.44], [0.687, 0.964, 6.828], [4.441, 9.823, 13.138], [1.518, 2.797, 9.971], [10.127, 7.461, 5.688], [3.858, 9.295, 14.551], [0.096, 8.623, 8.104], [5.405, 4.219, 6.467], [4.77, 5.24, 10.241], [1.073, 3.748, 7.657], [0.381, 2.865, 8.811], [3.674, 9.359, 5.622], [9.516, 2.601, 11.287], [3.021, 3.514, 5.794], [7.817, 7.734, 10.347], [0.8, 4.905, 5.333], [8.74, 4.456, 14.77], [7.401, 7.277, 12.879], [2.649, 2.502, 13.795], [0.868, 6.426, 5.901], [3.995, 3.807, 10.271], [1.425, 3.586, 6.082], [3.498, 0.993, 8.423], [4.831, 1.484, 5.727], [4.603, 10.494, 7.793], [7.824, 10.313, 10.129], [6.742, 6.724, 6.71], [9.913, 8.779, 6.642], [4.023, 2.496, 8.025], [3.356, 1.092, 10.02], [1.525, 5.724, 12.211], [9.297, 9.138, 12.023], [8.041, 2.012, 11.758], [6.857, 8.356, 6.954], [3.72, 6.378, 10.813], [9.602, 3.093, 15.01], [9.583, 3.198, 9.772], [5.976, 5.053, 11.358], [1.055, 6.288, 7.52], [2.224, 6.916, 11.276], [10.491, 5.326, 12.601], [1.317, 7.613, 8.409], [8.542, 7.64, 11.798], [0.813, 2.128, 5.678], [4.696, 7.933, 14.946], [2.126, 0.716, 7.571], [5.4, 1.313, 11.735], [2.921, 2.548, 12.202], [6.137, 9.443, 5.958], [10.069, 0.973, 11.468], [1.364, 7.115, 9.915], [5.585, 10.293, 12.101], [10.178, 3.757, 12.202], [2.09, 8.318, 12.038], [5.452, 5.758, 7.08], [8.49, 0.233, 11.568], [3.242, 7.932, 6.289], [4.287, 6.706, 6.473], [5.626, 9.214, 10.896], [4.372, 2.923, 6.482], [5.309, 5.519, 8.687], [2.99, 2.595, 10.607], [9.628, 6.443, 11.779], [9.224, 7.43, 19.327], [5.359, 1.679, 16.05], [2.545, 3.424, 21.662], [4.295, 4.838, 22.148], [3.725, 5.976, 18.35], [9.522, 2.652, 19.635], [4.295, 10.085, 22.161], [6.049, 5.95, 21.867], [5.663, 9.02, 16.878], [9.544, 3.42, 21.666], [0.795, 4.835, 22.148], [2.912, 8.844, 19.532], [5.823, 3.265, 17.028], [2.545, 0.698, 21.865], [10.494, 6.014, 18.883], [4.294, 8.711, 23.633], [7.238, 4.339, 17.997], [7.791, 3.462, 23.62], [0.833, 0.455, 18.15], [4.161, 2.294, 14.452], [9.546, 2.169, 23.25], [2.544, 8.672, 21.678], [4.292, 3.466, 23.619], [0.796, 10.083, 22.161], [0.833, 1.795, 16.562], [10.284, 9.296, 17.374], [7.419, 2.59, 19.239], [6.335, 6.983, 19.807], [2.404, 9.795, 17.779], [7.797, 4.836, 22.151], [0.795, 6.27, 23.679], [1.084, 9.864, 19.981], [4.296, 1.027, 23.678], [6.042, 3.425, 21.664], [6.043, 8.673, 21.678], [0.83, 4.665, 20.098], [7.542, 10.24, 20.089], [0.796, 1.025, 23.68], [0.798, 3.464, 23.618], [9.391, 0.829, 18.73], [2.545, 7.416, 23.257], [4.026, 4.764, 20.0], [7.801, 6.269, 23.681], [9.545, 0.692, 21.87], [6.047, 0.698, 21.867], [4.247, 2.063, 19.34], [2.558, 4.26, 17.908], [4.438, 10.06, 20.058], [1.88, 7.074, 18.824], [9.546, 5.948, 21.863], [9.543, 8.669, 21.676], [4.295, 6.271, 23.677], [5.948, 1.106, 19.6], [7.794, 10.083, 22.163], [6.046, 2.173, 23.248], [9.42, 4.157, 18.336], [2.721, 3.237, 19.62], [0.995, 2.117, 19.392], [6.816, 1.571, 14.712], [2.546, 2.174, 23.247], [5.91, 0.424, 17.659], [2.544, 5.95, 21.863], [4.052, 7.971, 17.575], [2.253, 9.068, 14.652], [8.782, 9.257, 18.791], [7.796, 1.024, 23.683], [9.547, 7.416, 23.257], [0.795, 8.711, 23.633], [6.047, 7.419, 23.259], [9.546, 0.263, 14.386], [7.79, 8.71, 23.634], [4.389, 7.252, 19.93], [4.38, 10.31, 15.713], [2.036, 3.824, 14.404], [7.787, 0.039, 14.514], [1.132, 4.253, 16.254], [7.224, 10.284, 12.738], [0.875, 9.84, 12.918], [5.801, 5.866, 18.094], [7.137, 9.381, 15.597], [7.503, 5.302, 19.92], [0.308, 6.171, 16.943], [6.543, 5.779, 12.905], [4.225, 6.25, 14.979], [5.161, 5.337, 13.903], [1.629, 8.002, 16.67], [6.009, 2.896, 12.936], [6.937, 8.363, 18.344], [2.985, 6.023, 16.122], [1.497, 1.306, 13.931], [0.03, 1.599, 15.021], [7.633, 4.447, 13.53]]}, "structure_after_r2SCAN": {"cell_angstrom": [10.5, 10.5, 29.0], "elements": "O Si O O O O Si O O O Si O O O Si O O Si O Si O Si O O O Si O Si Si O Si Si O O O O Si O O O O O Si O O O O O Si Si Si Si O O O O O O O O Si O O Si Si Si O O Si O Si O O Hf O Hf Hf Hf Hf O Hf O Hf Hf O O Hf O Hf O Hf O Hf O O Hf O O O Hf O Hf O O O O O O O O O O Hf O O O O O O O O O O O Hf Hf Hf O Hf O O Hf O O O O Hf O Hf O Hf O O O O O Al Dy O Dy O O O O Al Al O Dy Dy O O O Al O", "tags": "01010000100110100100010101110100001000111101111011010101101111101001001111221122122112121211222211111221222112212122211112221221111212111222212111111111111111111111", "positions_angstrom": [[2.121, 7.28, 5.317], [6.9, 9.025, 9.856], [10.264, 1.556, 8.052], [10.017, 5.526, 14.094], [2.691, 8.242, 7.806], [8.355, 8.876, 6.872], [4.831, 10.38, 6.201], [0.05, 10.174, 6.091], [8.049, 5.063, 16.026], [6.27, 8.581, 8.44], [0.687, 0.964, 6.828], [4.433, 9.986, 13.045], [1.513, 2.794, 9.969], [10.127, 7.461, 5.688], [3.888, 9.411, 14.456], [0.096, 8.623, 8.104], [5.405, 4.219, 6.467], [4.763, 5.272, 10.23], [1.073, 3.748, 7.657], [0.381, 2.865, 8.811], [3.674, 9.359, 5.622], [9.528, 2.654, 11.251], [3.021, 3.514, 5.794], [7.847, 7.791, 10.307], [0.8, 4.905, 5.333], [8.752, 4.564, 14.681], [7.435, 7.319, 12.824], [2.651, 2.593, 13.74], [0.868, 6.426, 5.901], [3.962, 3.861, 10.209], [1.425, 3.586, 6.082], [3.498, 0.993, 8.423], [4.831, 1.484, 5.727], [4.603, 10.494, 7.793], [7.848, 10.366, 10.074], [6.742, 6.724, 6.71], [9.913, 8.779, 6.642], [4.023, 2.496, 8.025], [3.35, 1.105, 10.014], [1.555, 5.79, 12.186], [9.315, 9.198, 11.984], [8.065, 2.066, 11.728], [6.857, 8.356, 6.954], [3.741, 6.433, 10.794], [9.58, 3.194, 14.942], [9.58, 3.246, 9.731], [5.975, 5.08, 11.322], [1.055, 6.288, 7.52], [2.251, 6.975, 11.26], [10.52, 5.383, 12.537], [1.317, 7.613, 8.409], [8.576, 7.692, 11.756], [0.813, 2.128, 5.678], [4.703, 8.024, 14.758], [2.126, 0.716, 7.571], [5.451, 1.417, 11.622], [3.007, 2.613, 12.164], [6.137, 9.443, 5.958], [10.086, 1.027, 11.393], [1.374, 7.128, 9.906], [5.605, 10.402, 12.022], [10.213, 3.814, 12.14], [2.116, 8.389, 11.989], [5.452, 5.758, 7.08], [8.509, 0.291, 11.52], [3.242, 7.932, 6.289], [4.287, 6.706, 6.473], [5.643, 9.284, 10.852], [4.372, 2.923, 6.482], [5.309, 5.519, 8.687], [3.006, 2.626, 10.577], [9.656, 6.49, 11.699], [9.315, 7.562, 19.191], [5.366, 1.797, 16.008], [2.604, 3.578, 21.501], [4.354, 4.993, 21.987], [3.778, 6.113, 18.202], [9.585, 2.785, 19.488], [4.354, 10.24, 22.0], [6.108, 6.105, 21.707], [5.752, 9.128, 16.786], [9.603, 3.575, 21.505], [0.854, 4.99, 21.987], [2.964, 8.989, 19.389], [5.9, 3.402, 16.898], [2.604, 0.853, 21.704], [10.557, 6.148, 18.736], [4.353, 8.866, 23.472], [7.297, 4.493, 17.878], [7.85, 3.617, 23.46], [0.898, 0.6, 17.999], [4.143, 2.393, 14.422], [9.605, 2.324, 23.089], [2.603, 8.827, 21.517], [4.35, 3.621, 23.458], [0.855, 10.238, 22.0], [0.891, 1.949, 16.421], [10.348, 9.44, 17.225], [7.491, 2.742, 19.101], [6.374, 7.135, 19.685], [2.468, 9.938, 17.642], [7.856, 4.99, 21.99], [0.853, 6.425, 23.518], [1.104, 9.994, 19.82], [4.354, 1.182, 23.517], [6.101, 3.58, 21.503], [6.101, 8.828, 21.517], [0.907, 4.803, 19.938], [7.614, 10.414, 19.938], [0.854, 1.18, 23.519], [0.857, 3.619, 23.458], [9.453, 0.982, 18.562], [2.604, 7.572, 23.096], [4.088, 4.907, 19.841], [7.859, 6.424, 23.521], [9.604, 0.847, 21.709], [6.106, 0.853, 21.707], [4.309, 2.206, 19.108], [2.607, 4.392, 17.758], [4.494, 10.216, 19.899], [1.94, 7.215, 18.671], [9.605, 6.103, 21.703], [9.602, 8.824, 21.516], [4.354, 6.426, 23.516], [6.012, 1.256, 19.473], [7.852, 10.238, 22.002], [6.104, 2.328, 23.088], [9.491, 4.29, 18.18], [2.788, 3.374, 19.466], [1.064, 2.254, 19.24], [6.794, 1.655, 14.632], [2.605, 2.329, 23.086], [5.996, 0.538, 17.54], [2.603, 6.105, 21.702], [4.104, 8.095, 17.409], [2.277, 9.209, 14.563], [8.893, 9.399, 18.702], [7.854, 1.179, 23.522], [9.606, 7.571, 23.096], [0.854, 8.866, 23.472], [6.106, 7.574, 23.098], [9.544, 0.399, 14.274], [7.849, 8.865, 23.474], [4.432, 7.406, 19.776], [4.443, 10.395, 15.622], [2.003, 3.924, 14.281], [7.791, 0.152, 14.439], [1.142, 4.393, 16.155], [7.233, 10.36, 12.668], [0.889, 9.93, 12.874], [5.852, 6.016, 17.953], [7.198, 9.438, 15.48], [7.572, 5.468, 19.77], [0.336, 6.329, 16.8], [6.561, 5.833, 12.853], [4.227, 6.358, 14.848], [5.183, 5.39, 13.843], [1.661, 8.133, 16.552], [5.984, 2.974, 12.91], [7.022, 8.512, 18.26], [2.979, 6.155, 15.976], [1.492, 1.403, 13.825], [0.034, 1.727, 14.917], [7.656, 4.507, 13.44]]}, "notes_on_the_results": {"known_limit": "Where our DFT code holds a lanthanide's 4f shell in the core, it uses pslibrary's PAW files with an added f projector. That projector was set by agreement with VASP, so a repeat in VASP isn't wholly independent. "}, "run_times": ["melt and quench of 2 cells with the learned potential PET-MAD, 64 runs (164 atoms): 2,225 to 6,183 s each on 4 vCPUs (AMD EPYC, Intel Xeon).", "r²SCAN relaxation in our DFT code, 128 runs (164 atoms): 113 to 864 s each on 16 vCPUs (AMD EPYC, Intel Xeon).", "HSE06 single point in our DFT code, 4 runs (164 atoms): 510 to 821 s each on 16 vCPUs (AMD EPYC, Intel Xeon)."]}